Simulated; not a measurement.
{"formula": "ScPdGe", "space_group": "P-62m", "property": "dilute substitutional solute", "of": {"solute": "Ca"}, "method": {"name": "r²SCAN supercell, relaxed in a fixed cell and corrected for its strain", "program": "dft", "known_error": "In pure non-magnetic metals, plain r²SCAN missed 22 measured heats of solution by 0.13 eV on average and up to 0.5, 32 changes of volume by 0.6 Å³ and up to 3.8, with transition metals' the worst, and 18 bindings with a vacancy by 0.07 eV and up to 0.2, and all three heats at saturation were 0.3 to 0.7 eV too high; no compound was checked."}, "notes": ["One atom of Ca took the place of one of Sc or Ge or Pd in a supercell of 54 atoms that repeats every 10.4 Å, and the atoms were relaxed in the fixed cell. Each of four unlike sites was calculated.", "An element's sites are numbered in the order in which the structure lists them."], "caution": "The crystal's structure or ground state is in some doubt; see the notes after the results.", "values": {"replaces": "Sc", "heat_of_solution_from_its_element_eV": -1.21, "chemical_potential_of_the_replaced_atom_for_that_heat_from_its_element_eV": -2.09, "heat_of_solution_at_saturation_eV": 0.45, "change_of_volume_Å3_per_solute_atom": 6.3}, "structure": {"cell": {"a": 6.71, "c": 3.945}, "sites": [["Sc", "3f", 0.4231, 0, 0], ["Pd", "3g", 0.7515, 0, 0.5], ["Ge", "1a", 0, 0, 0], ["Ge", "2d", "1/3", "2/3", 0.5]], "relaxed_in": "r²SCAN", "starting_structure": "a calculated one from the Materials Project"}, "ground_state": {"method": "r²SCAN", "program": "dft", "energy_above_hull_meV_per_atom": 0, "magnetic_order": "none"}, "notes_on_the_results": {"notes": ["Its heat of solution on Sc is −1.21 eV, counted from fcc Ca (space group Fm-3m), so dissolving it gives off heat. That is for the growth of the host that favours the solute most, with a chemical potential, counted from the element at 0 K, of −2.09 eV for Sc, in equilibrium with solid PdGe from the Materials Project. The heat would be 0.61 eV on Ge1, 0.80 eV on Pd and 2.48 eV on Ge2, in the growth that favours each. So those differences needn't be site preferences. The Ca prefers the site of Sc to that of Pd by 2.31 eV where the host is grown poorest in Sc, the site of Sc to that of Ge1 by 0.54 eV where it is poorest in Ge, and the site of Sc to that of Pd by 1.11 eV where it is poorest in Pd. At saturation the heat on Sc is 0.45 eV, with chemical potentials, counted from the elements at 0 K, of −0.86 eV for Ca and −1.29 eV for Sc, in equilibrium with solid CaPdGe from OQMD. That heat depends on how stable solid CaPdGe really is, for which only a predicted structure was used. The higher the heat at saturation, the less dissolves.", "With the Ca on Sc, relaxing moves the nearest atoms: 5 Ge by 0.07 Å outwards on average; 6 Pd by 0.03 Å outwards on average. The Ca ends 0.03 Å off the site, and as nearest neighbours has 5 Ge at 2.88 to 2.92 Å and 6 Pd at 3.03 to 3.17 Å. By the cell's stress and the host's bulk modulus, each atom of Ca would swell the crystal by 6.3 Å³, or 37% of a mean atom's volume. For the fixed cell's strain, 0.01 eV has been taken off its energy there. This state has no moments, and no run started with one on the solute.", "On Ge1 the Ca would change the volume by +14.1 Å³, and has 6 Pd at 2.74 Å and 3 Sc at 3.07 Å. On Pd it would change the volume by +16.2 Å³, and has 4 Ge at 2.76 Å, 2 Pd at 2.82 Å and 6 Sc at 3.19 to 3.24 Å. On Ge2 it would change the volume by +14.7 Å³, and has 3 Pd at 2.70 Å and 6 Sc at 3.03 Å.", "No site between the atoms was calculated. Each cell was relaxed again after the Ca had been pushed 0.3 Å off its place, so that no symmetry could hold it. That gained no more than 0.02 eV. A lower form may still have been missed. Zero-point motion and the entropy of vibrations are left out.", "The remaining notes are on the crystal's structure and ground state.", "Learned potentials relaxed some other structures of this formula and put them higher, and DFT didn't calculate them, so one may still be lower."]}, "run_times": {"this_property": ["Choice of a supercell: 3 s on 16 vCPUs (AMD EPYC).", "r²SCAN single point, 11 runs: from 40 s (9 atoms, 1,050 k-points) to 3.4 min (54 atoms, 175 k-points) on 16 vCPUs (AMD EPYC), summing to 18 min.", "r²SCAN relaxation in a fixed cell, 12 runs (54 atoms, 3×3×3 k-mesh): from 30 s (4 steps) to 1.8 min (5 steps) on 16 vCPUs (AMD EPYC), summing to 16 min.", "Together these used 9.0 vCPU-hours.", "Its runs, timed or not, include those on the perfect crystal, but not any shared ones behind its elements' energies and its competing phases."]}}